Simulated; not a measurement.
{"formula": "Cr2Pd4Cu3", "space_group": "C2/m", "property": "relaxed structure and formation energy", "method": {"name": "r²SCAN", "program": "dft", "known_error": "On magnetic metals in our tests, it missed measured formation enthalpies by 0.08 eV per atom and volumes by 2% on average. Its competing phases and elements may have used any of our builds. Put on one zero, their energies agreed within 0.13 meV per atom in nine of ten, but about one magnetic run in fifty ended in another state."}, "notes": ["A learned potential took the relaxation's first steps, and DFT finished it. No distortion of lower symmetry was looked for, except any that an order of spins or orbitals brings, so the crystal may be unstable against one.", "The hull is built from a list of measured and predicted phases of these elements, in the same method. Most of those were relaxed by a learned potential and then loosely by DFT, which in a few left the potential's cell as it was.", "In our tests the cohesive energies of 22 transition metals missed by 0.4 eV per atom on average, and a compound carries its elements' errors in proportion.", "The states at the Fermi level are averaged over about 0.1 eV.", "A label such as Pd1 counts that element's sites, in the structure's order.", "The formation energy is relative to antiferromagnetic bcc Cr, fcc Pd (ferromagnetic in r²SCAN, unlike the real metal; the moments lower that metal by about 10 meV per Pd atom) and fcc Cu.", "Our list of phases has no other structure of this formula, so none was compared.", "r²SCAN puts the magnetic metals Cr, Fe and Co too low in energy beside many of their compounds, so one that has been made can seem unstable, most of all where that element is among its competing phases. In our tests, the formation energies of CoSb, Co₂P, Zr₂Co, HfCo₂, FeGe, FeSi and Cr₃Si lay about 0.1 to 0.2 eV per atom above measured ones, but those of Pt's alloys with Cr or Fe (CrPt₃, FePt, FePt₃ and Fe₃Pt) lay about as far below.", "r²SCAN can give a metal moments that are too large, or that the real one lacks, and can choose the wrong order."], "structure": {"cell": {"a": 8.313, "b": 3.866, "c": 8.024, "beta": 106.33}, "sites": [["Cr", "4i", 0.3264, 0, 0.7745], ["Pd", "4i", 0.0122, 0, 0.3363], ["Pd", "4i", 0.3365, 0, 0.1127], ["Cu", "2a", 0, 0, 0], ["Cu", "4i", 0.3386, 0, 0.4486]], "relaxed_in": "r²SCAN", "before_relaxation": {"source": "a calculated one from the Alexandria database", "space_group": "C2/m", "cell": {"a": 8.365, "b": 3.903, "c": 8.1, "beta": 106.07}, "sites": [["Cr", "4i", 0.329, 0, 0.777], ["Pd", "4i", 0.0094, 0, 0.335], ["Pd", "4i", 0.3353, 0, 0.1126], ["Cu", "2a", 0, 0, 0], ["Cu", "4i", 0.3378, 0, 0.4501]]}}, "values": {"formation_energy_eV_per_atom": -0.112, "energy_above_hull_meV_per_atom": 20, "cohesive_energy_eV_per_atom": 4.01, "band_gap_eV": 0.0, "states_at_fermi_level_per_eV_per_atom": 0.45, "unenhanced_sommerfeld_coefficient_mJ_per_K2_per_mol_of_atoms": 1.06, "density_g_per_cm3": 9.67, "volume_Å3_per_atom": 13.75, "magnetic_order": "antiferromagnetic", "kind_of_order_is_decided_in_this_method": true, "net_moment_μB_per_formula_unit": 0.0, "dimensions_of_bonding": 3, "is_polar": false, "nearest_neighbours_Å": {"Cu–Cu": 2.58, "Pd–Cu": 2.61, "Cr–Cu": 2.65, "Cr–Pd": 2.65}, "neighbours": {"Cr": "5 Cu (1 at 2.65, 2 at 2.73 and 2 at 2.76 Å) and 7 Pd at 2.65 to 2.70 Å [cuboctahedron]", "Pd1": "6 Cu at 2.61 to 2.71 Å, 3 Cr (2 at 2.65 and 1 at 2.70 Å) and 3 Pd (1 at 2.69 and 2 at 2.76 Å) [cuboctahedron]", "Pd2": "4 Cr (2 at 2.66 and 2 at 2.69 Å), 4 Cu (2 at 2.66 and 2 at 2.69 Å) and 4 Pd at 2.76 Å [cuboctahedron]", "Cu1": "8 Pd (4 at 2.66, 2 at 2.67 and 2 at 2.69 Å) and 4 Cr at 2.76 Å [cuboctahedron]", "Cu2": "3 Cu (1 at 2.58 and 2 at 2.70 Å), 6 Pd at 2.61 to 2.71 Å and 3 Cr (1 at 2.65 and 2 at 2.73 Å) [cuboctahedron]"}, "shortest_distances_of_other_pairs_Å": {"Cr–Cr": 3.87}, "lowest_mixture_of_other_formulas": [{"formula": "Pd3Cu4", "space_group": "R-3", "share_of_atoms": 0.467, "formation_energy_eV_per_atom": -0.121, "structure_is_from": "Alexandria"}, {"formula": "CrPd", "space_group": "P4/mmm", "share_of_atoms": 0.444, "formation_energy_eV_per_atom": -0.149, "structure_is_by_analogy": true}, {"formula": "PdCu3", "space_group": "P4/mmm", "share_of_atoms": 0.089, "formation_energy_eV_per_atom": -0.102, "structure_is_from": "the Materials Project"}], "energy_above_that_mixture_meV_per_atom": 20}, "run_times": {"relaxation_and_ground_state": ["The learned potential PET-OMat, first guess at the structure, which DFT may not use (9 atoms): 10 s on 4 vCPUs (AMD EPYC).", "r²SCAN single point (9 atoms, 72 k-points, spin-polarised): 10 s on 4 vCPUs (Intel Xeon).", "r²SCAN single point, 18 runs (spin-polarised): from 9 s (9 atoms, 384 k-points, light settings) to 3.4 min (36 atoms, 200 k-points) on 16 vCPUs, summing to 11 min.", "r²SCAN relaxation, 4 runs (spin-polarised): from 19 s (9 atoms, 300 k-points, 5 steps) to 2.5 min (36 atoms, 80 k-points, 4 steps) on 16 vCPUs, summing to 5.6 min.", "r²SCAN single point with band energies (36 atoms, 200 k-points, bands at 154 k-points, spin-polarised): 3.4 min on 16 vCPUs (AMD EPYC).", "Together these used 5.3 vCPU-hours."]}}